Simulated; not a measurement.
{"property": "binding of a point defect to a dislocation", "host": "SiC", "host_structure": "zinc-blende", "dislocation": "Lomer edge dislocation", "burgers_vector": "1/2⟨110⟩, 3.08 Å long", "line": "⟨110⟩", "glide_plane": "{001}", "core": "Si core", "form": "5/7 ring (rings as seen along the line)", "defect": "interstitial B", "series": ["Interstitials at the Lomer edge dislocation (Si core) in 3C-SiC, by defect", "Interstitial B at the dislocations of 3C-SiC, by dislocation"], "definition": "The defect's energy in the perfect crystal less that at its best place found at the core, each over the same cell without it, so that a positive value means attraction. The defect is defined by the atoms added and removed, and may take any shape. The main value has the Fermi level at the middle of each method's own gap, and on each side the charge that HSE06 makes stable there, among those found. The cores' own bands keep their filling.", "cell": "A periodic cell of 560 atoms, 12.3 Å long along the line, has two straight dislocations of opposite sign. Each lies 15 Å from the nearest other, and the cell was strained to cancel its mean stress, except along the line. The two cores are chemically unlike. One dislocation takes the defect.", "method": "Plane-wave PAW DFT in our DFT code, at 0 K, with no vibrations or spin–orbit coupling. Every run has a cutoff of 330 eV (the middle of its fade, and below the program's default for many elements) and Gaussian smearing of 0.01 eV. r²SCAN relaxed the structures, at its own lattice. The values in HSE06 and a dielectric-dependent r²SCAN hybrid (15.3% exact exchange, which is 1/ε∞ in r²SCAN) are single points on those. Each supercell's energy follows our DFT code's search for lower electronic states, magnetic ones included. The reference is a perfect supercell of 576 atoms with the same length along the line. Forces are under 0.02 eV/Å, at the k-point (¼, ¼, ¼). Charged cells have Kumagai and Oba's correction, with r²SCAN's static permittivity (a mean of 9.8), and the two cells are aligned by the potential at the atoms farthest from the cores. A charge counts only where our own test finds its carriers bound to the defect, and not spread through the cell or along a core. A carrier that only a hybrid's own relaxation would trap is missed.", "search": "At the core the learned potential PET-MAD made 88 relaxations, from unlike hollows and other places and from random leaps. At each charge of the main search another learned potential relaxed 68 starts. In 144 more in all, the interstitial had changed places with a near atom. DFT relaxed 13 structures: the lowest of those, and at other charges its own lowest and some with a bond opened. The perfect crystal was searched likewise, with 14 in DFT.", "known_errors": "This kind of calculation missed its small check against measurements. In Si, r²SCAN binds neutral O 44% and neutral B 90% more strongly than measured, and neutral Au 53% more weakly, though measurements average over sites. A weaker check of sites, mostly against images of nitride alloys, passed with 9 of 10: in eight cases in GaN, AlN and diamond (four from one experiment) r²SCAN puts the solute on the observed side of the core, as its size alone would, and in GaN it picks the dislocation that gathers more Al, but not the one that gathers more Mg. Binding energies in other hosts, and the charge levels, are unchecked. In 15 repeats, a cell with 1.8 times the atoms changed r²SCAN's binding by 0.025 eV (3%) on average, and by up to 0.08 eV (20%) for a charged dopant in GaAs. In 5, a longer line changed it by 0.016 eV (1%) on average. In 29 random cases, two searches from different seeds, one twice as wide and neither with exchanges of atoms, gave main values within 0.05 eV in 25. For a vacancy and an interstitial in SiC they differed by 0.6 and 0.7 eV (19 and 66%). In 6 cases the energy at some charge differed by over 0.1 eV, so the other charges and the levels are less sure. On 67 bindings in 14 semiconductors, r²SCAN in VASP differed by 0.024 eV (2%) on average, and at most by 0.18 eV (43%), for Cu in InP. That leaves out five in which VASP ended in another spin state, and those in which it gave no value. In 58 tests of r²SCAN, PBEsol and RPBE on small cells, these settings gave forces within 0.5% of those at 600 eV with the default cores.", "doubts": ["Some of these results are doubtful; see the notes after them."], "charge": {"at_the_core": 1, "in_the_perfect_crystal": 3}, "binding_energy_eV": {"r²SCAN": 4.16, "HSE06": 3.72, "dielectric-dependent r²SCAN hybrid": 4.13}, "by_charge": {"+3": {"r²SCAN at the core": "2 C at 1.47 Å, 0.0 μB, and metastable, as freeing carriers to a band gains 0.34 eV", "r²SCAN in the perfect crystal": "4 C at 1.74–1.75 Å, 0.0 μB"}, "+2": {"r²SCAN at the core": "2 C at 1.51–1.57 Å, 1.0 μB, and metastable, as freeing carriers to a band gains 0.76 eV", "r²SCAN in the perfect crystal": "3 C + 3 Si at 1.65–2.05 Å, 1.0 μB"}, "+1": {"r²SCAN at the core": "1 C at 1.38 Å, 0.0 μB", "r²SCAN in the perfect crystal": "3 C + 3 Si at 1.69–1.98 Å, 0.0 μB", "binding_eV": {"r²SCAN": 4.53, "HSE06": 4.46}}, "0": {"r²SCAN at the core": "1 C at 1.45 Å, 1.0 μB", "r²SCAN in the perfect crystal": "1 C + 1 Si at 1.37–1.78 Å, 1.0 μB, and metastable, as freeing carriers to a band gains 0.29 eV"}, "−1": {"r²SCAN at the core": "leaves electrons in a band"}, "−3": {"r²SCAN at the core": "not calculated", "r²SCAN in the perfect crystal": "leaves electrons in a band"}}, "charge_levels": {"about": "Transitions between the charges that count, in eV above the perfect crystal's valence edge, so with no shallow, hydrogen-like ones. HSE06 has only the charges that r²SCAN makes stable in or near its gap, at the core or in the crystal. The core's are given only within the window in which the clean core stays neutral, as judged by the clean array's bands and by opening a bond to trap two carriers.", "r²SCAN": {"crystal's_gap": 1.72, "in_the_perfect_crystal": {"+3/+2": 0.91, "+2/+1": 1.19}, "window": [0.34, 1.66], "at_the_core": {"+1/0": 1.41}, "binding_eV_with_the_Fermi_level_at_the_window's_ends": [3.11, 4.78]}, "HSE06": {"crystal's_gap": 2.23, "in_the_perfect_crystal": {"+3/+2": 1.39, "+2/+1": 1.58}, "window": [0.34, 2.18], "at_the_core": {"+1/0": 1.83}, "binding_eV_with_the_Fermi_level_at_the_window's_ends": [2.17, 4.8]}}, "by_place": {"about": "r²SCAN's binding at each unlike place that it relaxed, with the charge +1 there and in the perfect crystal. ", "columns": ["x from the core's middle (Å)", "y", "the clean site's volume (% over the crystal's)", "nearest atoms", "binding (eV)"], "rows": [[0.6, 0.7, 15.2, "1 C at 1.38 Å", 4.53], [0.5, 0.6, 18.5, "2 C at 1.53–1.67 Å", 3.6], [-1.2, 2.7, 13.7, "2 C at 1.43–1.44 Å", 3.44]]}, "structures_in_r²SCAN": {"about": "Of the main states. Atoms are given in Å from the guest, with z along the line, and at the core y normal to {001}. The crystal's nearest neighbours are 1.89 Å apart. An interstitial's clean site is the six nearest atoms of the clean cell. A Löwdin charge depends on its basis, and suits only a comparison of the two places.", "clean_core": {"period_ang": 3.08, "in_6.16_ang_of_line": {"rings_of_3_4_5_or_7_atoms": {"5": 4, "7": 4}, "atoms_without_their_four_usual_neighbours": {"Si bonded to 3 C and 1 Si": 4}}, "shortest_and_longest_bonds_ang": {"Si–C": [1.8, 2.18], "Si–Si": [2.3, 2.3]}, "least_and_greatest_bond_angle_deg": [97, 129]}, "at_the_core": {"ang_from_the_core's_middle": 0.9, "side": "away from the extra half-plane (stretched)", "clean_site's_Voronoi_volume_percent_over_the_crystal's": 15.2, "electron's_potential_energy_at_the_clean_site_over_the_far_atoms'_eV": -0.41, "host_atoms_that_moved_over_0.3_bonds": 1, "Lowdin_charge_e": 0.04, "moment_added_to_the_cell_muB": 0.0, "charge_correction_eV": 0.1, "atoms": ["B 0.00 0.00 0.00", "C -1.15 0.77 0.00", "Si 1.82 -0.61 0.00", "Si -0.69 1.85 1.62", "Si -0.69 1.85 -1.62", "Si -2.79 -0.37 0.00", "C 1.90 -1.56 1.59", "C 1.90 -1.56 -1.59", "C 2.99 0.80 0.00", "C -0.64 0.60 3.06", "C -0.64 0.60 -3.06", "Si 0.63 -2.87 1.54", "Si 0.63 -2.87 -1.54"]}, "in_the_perfect_crystal": {"nearest_atoms": "4 C at 1.74–1.75 Å", "host_atoms_that_moved_over_0.3_bonds": 0, "Lowdin_charge_e": 0.2, "moment_added_to_the_cell_muB": 0.0, "charge_correction_eV": 0.86, "atoms": ["B 0.00 0.00 0.00", "C 1.64 0.58 0.00", "C 0.00 -1.74 0.00", "C -0.83 0.58 1.42", "C -0.83 0.58 -1.43", "Si 1.88 -1.33 0.00", "Si 0.94 1.33 1.63", "Si -0.95 -1.33 1.63", "Si 0.94 1.33 -1.63", "Si -0.95 -1.33 -1.63", "Si -1.89 1.33 0.00"]}}, "notes_on_the_results": {"doubts": ["So whatever happens over about 5 Å from a core may owe more to the cell than to a lone dislocation."]}, "run_times": ["r²SCAN relaxation of the host alone in the dipole's cell, with a search for lower electronic states, in our DFT code (560 atoms): 261 s on 16 vCPUs (AMD EPYC).", "a search of a defect's sites and shapes, with the learned potential PET-MAD, 2 runs (560 to 576 atoms): 514 to 1,999 s each on 16 vCPUs (AMD EPYC).", "r²SCAN relaxation of the defect in the dipole's cell, with a search for lower electronic states, in our DFT code, 13 runs (561 atoms): 19 to 58 s each on one H100.", "relaxations with a learned potential, and not DFT, 18 runs (561 to 577 atoms): 9 to 36 s each on one shared H100.", "r²SCAN relaxation of the host after the guest has left, in the dipole's cell, with a search for lower electronic states, in our DFT code, 3 runs (560 atoms): 19 to 20 s each on one H100.", "HSE06 single point of the defect in the dipole's cell, with a search for lower electronic states, in our DFT code, 3 runs (561 atoms): 29 to 31 s each on one H100.", "HSE06 single point of the host alone in the dipole's cell, with a search for lower electronic states, in our DFT code (560 atoms): 32 s on one H100.", "r²SCAN relaxation of carriers that the clean core traps, in the dipole's cell, with a search for lower electronic states, in our DFT code, 2 runs (560 atoms): 277 to 365 s each on 16 vCPUs (AMD EPYC).", "dielectric-dependent r²SCAN hybrid single point of the defect in the dipole's cell, with a search for lower electronic states, in our DFT code (561 atoms): 38 s on one H100.", "dielectric-dependent r²SCAN hybrid single point of the host alone in the dipole's cell, with a search for lower electronic states, in our DFT code (560 atoms): 39 s on one H200.", "r²SCAN relaxation of the host alone in the perfect supercell, with a search for lower electronic states, in our DFT code (576 atoms): 245 s on 16 vCPUs (AMD EPYC).", "r²SCAN relaxation of the defect in the perfect supercell, with a search for lower electronic states, in our DFT code, 14 runs (577 atoms): 18 to 35 s each on one H100.", "HSE06 single point of the defect in the perfect supercell, with a search for lower electronic states, in our DFT code, 4 runs (577 atoms): 29 to 54 s each on one H100.", "HSE06 single point of the host alone in the perfect supercell, with a search for lower electronic states, in our DFT code (576 atoms): 29 s on one H200.", "dielectric-dependent r²SCAN hybrid single point of the defect in the perfect supercell, with a search for lower electronic states, in our DFT code (577 atoms): 39 s on one H100.", "dielectric-dependent r²SCAN hybrid single point of the host alone in the perfect supercell, with a search for lower electronic states, in our DFT code (576 atoms): 36 s on one H200."]}